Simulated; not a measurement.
{"formula": "Ti2RhIn", "space_group": "P4/mmm", "property": "magnetic moments under pressure", "method": {"name": "r²SCAN, from cells of slightly less and more volume with the shape and atoms relaxed, at 0 K", "program": "dft", "known_error": "In our tests of r²SCAN on three strongly magnetic metals, the net moment's fall with pressure was within 12% of the measured one in two of them, but three times too small in YFe₂, and in 29 crystals whose d ln m/d ln V was 1 or more, another meta-GGA found no magnetic order in half, and typically differed by a factor of two in the rest."}, "notes": ["The remaining notes are on the crystal's structure and ground state.", "r²SCAN can give a metal moments that are too large, or that the real one lacks, and can choose the wrong order."], "values": {"log_moment_slope_with_log_volume": 1.43, "hydrostatic_bulk_modulus_GPa": 130}, "structure": {"cell": {"a": 2.919, "c": 7.999}, "sites": [["Ti", "2g", 0, 0, 0.2141], ["Rh", "1c", 0.5, 0.5, 0], ["In", "1d", 0.5, 0.5, 0.5]], "relaxed_in": "r²SCAN", "starting_structure": "a calculated one from the Alexandria database"}, "ground_state": {"method": "r²SCAN", "program": "dft", "energy_above_hull_meV_per_atom": 49, "magnetic_order": "antiferromagnetic"}, "notes_on_the_results": {"notes": ["With 2% less and more volume (steps of 0.02 in ln V), and the shape and atoms relaxed, in the same magnetic order, the pressure changes by +2.73 and −2.47 GPa, which is a bulk modulus of 130 GPa. Each 1% of volume changes a by 0.30% and c by 0.40%.", "The integral of the spin density's size, which is 0.44 μB per atom, changes by −2.79% when squeezed and by +2.92% when stretched, so d ln m/d ln V is 1.43."]}, "run_times": {"this_property": ["r²SCAN relaxation in a fixed cell, 7 runs (4 atoms, 3,072 k-points, spin-polarised): from 10 s (1 step) to 47 s (3 steps) on 16 vCPUs, summing to 3.7 min."]}}